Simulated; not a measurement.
{"formula": "LaAu2O4", "space_group": "C2/c", "property": "band gap and magnetic moments under pressure", "method": {"name": "r²SCAN, from cells of slightly less and more volume with the shape and atoms relaxed, at 0 K", "program": "dft", "known_error": "In our tests of r²SCAN on nine mostly stiff crystals without moments, the gap's dE/d ln V was on average 1.0 eV from the measured one and its dE/dP 7 meV per GPa, though a soft crystal's error per GPa can be many times that, and those tests say nothing of a magnet's slopes."}, "notes": ["The slopes leave out spin–orbit coupling, which can change them.", "The remaining notes are on the crystal's structure and ground state.", "r²SCAN can choose the wrong magnetic order, or give one to a crystal that really has none."], "caution": "Some of these results are doubtful; see the notes after them.", "structure": {"cell": {"a": 8.596, "b": 10.336, "c": 6.106, "beta": 133.32}, "sites": [["La", "4e", 0, 0.3755, 0.25], ["Au", "4a", 0, 0, 0], ["Au", "4c", 0.25, 0.25, 0], ["O", "8f", 0.1666, 0.1796, 0.2147], ["O", "8f", 0.1952, 0.4239, 0.0872]], "relaxed_in": "r²SCAN", "starting_structure": "a guess, made by putting other elements into another crystal's structure, and relaxing or resizing it with learned potentials"}, "values": {"gap_slope_with_pressure_meV_per_GPa": -1.4, "gap_slope_with_log_volume_eV": 0.2, "least_direct_gap_slope_with_log_volume_eV": 0.04, "log_moment_slope_with_log_volume": 0.18, "hydrostatic_bulk_modulus_GPa": 140}, "ground_state": {"method": "r²SCAN", "program": "dft", "energy_above_hull_meV_per_atom": 56, "band_gap_eV": 0.74, "band_gap_with_spin_orbit_eV": 0.7, "magnetic_order": "antiferromagnetic"}, "notes_on_the_results": {"notes": ["With 2% less and more volume (steps of 0.02 in ln V), and the shape and atoms relaxed, in the same magnetic order, the pressure changes by +2.92 and −2.68 GPa, which is a bulk modulus of 140 GPa. Each 1% of volume changes a by 0.44%, b by 0.15% and c by 0.37%, and the angles too.", "The r²SCAN gap changes by −4 meV when squeezed and by +4 meV when stretched, so dE/d ln V is 0.20 eV and dE/dP is −1.4 meV per GPa.", "The least direct gap changes by −1 meV when squeezed and by +1 meV when stretched, so its dE/d ln V is 0.04 eV and its dE/dP is −0.3 meV per GPa.", "The integral of the spin density's size, which is 0.16 μB per atom, changes by −0.37% when squeezed and by +0.36% when stretched, so d ln m/d ln V is 0.18.", "A slope of under 1 eV in the volume is within the method's error, so even its sign is unsure.", "The remaining notes are on the crystal's structure and ground state.", "Without a U, the gap in r²SCAN of a compound with moments on an open d shell can be several times too narrow."]}, "run_times": {"this_property": ["r²SCAN relaxation in a fixed cell, 7 runs (14 atoms, 192 k-points, spin-polarised): from 29 s (2 steps) to 68 s (6 steps) on 16 vCPUs (AMD EPYC), summing to 6.2 min.", "r²SCAN single point with band energies, 3 runs (14 atoms, 192 k-points, spin-polarised): from 21 s to 27 s (both of those: bands at 124 k-points) on 16 vCPUs (AMD EPYC), summing to 73 s.", "Together these used 2.0 vCPU-hours."]}}